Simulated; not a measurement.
{"formula": "Bi2MnSe4", "space_group": "C2/m", "property": "band gap", "method": {"name": "HSE06, without phonons or spin–orbit coupling", "program": "dft", "known_error": "In our tests on 44 magnetic insulators of 3d metals, HSE06 missed the measured gap, mostly an edge of absorption, by 0.7 eV on average, and was usually too wide."}, "notes": ["Whether the gap is direct is judged in the zone of the magnetic cell, which is twice as large as the crystal's primitive cell and folds its bands.", "HSE06 with spin–orbit coupling isn't set up here for magnets.", "Spin–orbit coupling, which is left out, may change this gap.", "The remaining notes are on the crystal's structure and ground state.", "A crystal with this formula and space group has been made, but this one began from another, predicted structure, and needn't have the same arrangement of atoms.", "r²SCAN+rVV10 can choose the wrong magnetic order, or give one to a crystal that really has none."], "caution": "The crystal's structure or ground state is in some doubt; see the notes after the results.", "structure": {"cell": {"a": 14.559, "b": 4.043, "c": 7.15, "beta": 117.18}, "sites": [["Bi", "4i", 0.2725, 0, 0.283], ["Mn", "2a", 0, 0, 0], ["Se", "4i", 0.1102, 0, 0.4292], ["Se", "4i", 0.3823, 0, 0.0256]], "relaxed_in": "r²SCAN+rVV10", "starting_structure": "a calculated one from the Alexandria database"}, "values": {"band_gap_eV": 1.34, "gap_type": "indirect", "least_direct_gap_eV": 1.52, "band_gap_with_spin_orbit_eV": null}, "ground_state": {"method": "r²SCAN+rVV10", "program": "dft", "energy_above_hull_meV_per_atom": 48, "band_gap_eV": 1.0, "band_gap_with_spin_orbit_eV": 0.47, "magnetic_order": "antiferromagnetic"}, "notes_on_the_results": {"notes": ["The remaining notes are on the crystal's structure and ground state.", "Another structure of this formula, one from the Materials Project in space group C2/m too but with its atoms arranged differently, lies 47 meV per atom below the crystal."]}, "run_times": {"this_property": ["HSE06 single point with band energies (14 atoms, 30 k-points, bands at 11 k-points, spin-polarised): 82 s on 16 vCPUs (AMD EPYC).", "PBEsol+U single point (14 atoms, 6 k-points, spin-polarised): 8 s on 4 vCPUs (AMD EPYC).", "HSE06 single point (14 atoms, 30 k-points, spin-polarised): 54 s on 16 vCPUs (AMD EPYC).", "Together these used 37 vCPU-minutes."]}}